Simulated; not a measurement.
{"step": "Mo(OH)Cl4* → MoOCl4* + H*", "face": "Mo(110)", "about": "Part of a network of reactions for the thermal atomic layer deposition of Mo on itself. The slab was cut from the crystal at rev-vdW-DF2's lattice (a = 3.149 Å), and is 6.7 Å thick, with its lowest 50% of atoms held. In rev-vdW-DF2's tests of this slab with Cl, CO and an adatom, a finer k-mesh than the energies' moved an energy of adsorption by up to 0.03 eV (1.5%), a wider cell (where the site was the same) by 0.02 eV (0.8%), and more held layers by 0.02 eV (0.9%), where the percentages are of those energies' mean size. ", "method": "Plane-wave PAW DFT in our DFT code. rev-vdW-DF2 made the structures and vibrations, from starts that learned potentials proposed, and r²SCAN+rVV10, optB88-vdW and RPBE are single points on those structures. optB88-vdW is close kin to rev-vdW-DF2, so their agreement shows little, and RPBE has no dispersion, so it binds large fragments too weakly. A star marks what is adsorbed. Each fragment is alone in its cell on a clean face, where a film that grows is crowded and rough. Energies are electronic, with no zero-point energy unless they say so. The slab is Mo64, with its lowest 32 atoms held, in a cell of 1.12 nm² by 25 Å, with a dipole correction. Its k-mesh is 2×2 shifted for structures and 3×3 for energies, which are extrapolated from a Gaussian smearing of 0.2 eV. Each energy had a search for lower electronic states. rev-vdW-DF2's also tested for a magnet, and the other methods have spin only where it found one. Wavenumbers are with the slab held still, so by the reduced mass the stretch of a bond to one of its atoms is too low, by up to about half where that atom is much the lighter. Reactants and products are each at their lowest found, and apart, from runs that aren't among those timed here. For a metal complex that any cycle doses, a whole silane, H2, O2, O3 and N2O, that is only among the forms in which it lands from the gas. Atoms count as bonded within 1.22 times the sum of their covalent radii plus 0.1 Å, and hollows of different stacking aren't told apart.", "search": "The learned potential PET-MAD began 18 scans and 40 guesses with the bonds half made, and refined the lowest, which it also tried at 24 other places. Another learned potential climbed from 32 copies of the lowest tops. DFT tried 1 of the lowest paths, and a lower one may exist. Moves between sites and conformers are taken to be faster than the step. One calculator jumped between all these structures, which is the likely cause of any warning on its trajectory's energy.", "known_errors": ["Against 15 barriers of small molecules on Ru, Rh, Ir and NiAl, derived from measurements (three are those of functionals that match molecular beams, one of them RPBE), the mean absolute error was 0.41 eV (46% of the mean size) in rev-vdW-DF2, 0.50 (55%) in r²SCAN+rVV10, 0.35 (39%) in optB88-vdW and 0.16 (18%) in RPBE. On average rev-vdW-DF2 put the 7 from the gas 0.56 eV (77%) too low, the 5 splittings on the surface 0.29 eV (31%) too low and the 3 recombinations 0.28 eV (22%) too high. In rev-vdW-DF2, 29 differences between them of over 0.2 eV (0.87 on average) were 58% off, and 86% had the right sign. So rev-vdW-DF2 missed our pass mark (0.2 eV and 25%, with differences under 50% off and 85% right in sign). RPBE met it. Trends between faces are barely tested. No measured case had a halogen, a precursor or a large ligand, or was on Mo or a silicide.", "In all 26 whole reactions that were checked against tabulated enthalpies (of metal halides, carbonyls and RuO₄), all four methods put the way from the gaseous precursor to the film too far uphill, by a mean 1.6 to 1.9 eV a molecule (47% to 57% of the mean size). Their spread doesn't show this error, and how it's shared among the steps is unknown.", "A random 162 steps were searched again on PET-MAD alone, about three times as hard and from another seed. In rev-vdW-DF2 its top was over 0.1 eV lower (about 14% of a typical barrier) in 24, and that much higher in 11. Only 10 of the lower ones were converged saddles that lead to the products, and those were at most 0.5 eV lower.", "As a test of the program alone, VASP made r²SCAN+rVV10 single points on the same structures for 1099 steps of smaller fragments without spin. Its barriers differed from our DFT code's by a mean 0.004 eV (0.6% of their mean size), and by at most 0.03."], "outcome": "The top is a saddle that was converged on DFT's forces, with a negative curvature along its mode. DFT relaxations from its two sides gave the structures before and after it. Those could stop at 0.05 eV/Å, so either may be a shelf and no true minimum.", "top_above_the_reactants_eV": {"rev-vdW-DF2": 0.83, "r²SCAN+rVV10": 0.94, "optB88-vdW": 0.87, "RPBE": 0.85, "range": "0.11 eV, 13% of their mean size (0.11 eV without RPBE)"}, "reaction_energy_eV": {"rev-vdW-DF2": -0.98, "r²SCAN+rVV10": -1.1, "optB88-vdW": -0.94, "RPBE": -0.91, "range": "0.19 eV, 19% of their mean size (0.16 eV without RPBE)", "signs": "agree"}, "rates": {"about": "By transition-state theory, at kT/h over the highest in free energy of the top and the two sides, with no tunnelling, diffusion or count of equivalent paths. Where two fragments meet, a constant is per site, and is to be multiplied by both coverages. The adsorbate's atoms vibrate harmonically on a rigid slab, with imaginary modes and those under 50 cm⁻¹ raised to that, which understates the entropy of what is loosely bound.", "°C": [200, 300, 400], "forward": {"rev-vdW-DF2_zero_point_change_to_the_top_eV": -0.2, "rev-vdW-DF2_prefactor_over_the_top_at_300_°C_per_s": "1.9e+13", "log10_rate_constant_per_s": {"rev-vdW-DF2": [6.5, 7.7, 8.6], "r²SCAN+rVV10": [5.3, 6.8, 7.8], "optB88-vdW": [6.0, 7.4, 8.3], "RPBE": [6.3, 7.5, 8.5], "range": [1.2, 0.9, 0.8], "range_without_RPBE": [1.2, 0.9, 0.8]}}, "backward": {"rev-vdW-DF2_zero_point_change_to_the_top_eV": -0.06, "rev-vdW-DF2_prefactor_over_the_top_at_300_°C_per_s": "1.6e+13", "log10_rate_constant_per_s": {"rev-vdW-DF2": [-5.5, -2.2, 0.2], "r²SCAN+rVV10": [-7.9, -4.2, -1.5], "optB88-vdW": [-5.5, -2.2, 0.1], "RPBE": [-4.9, -1.7, 0.6], "range": [3.0, 2.5, 2.1], "range_without_RPBE": [2.4, 2.0, 1.7]}}}, "in_rev-vdW-DF2": {"apart": {"Mo(OH)Cl4*": "Mo to 3 Mo; Cl to 3 Mo; Cl to 2 Mo (×2); O to 2 Mo", "MoOCl4*": "Mo to 4 Mo; Cl to 3 Mo (×2); Cl to 2 Mo; O to 3 Mo", "H*": "H to 3 Mo"}, "along_the_path": {"before": {"eV_against_the_top_on_the_structures_mesh": -0.84, "parting_O6–H7_Å": 0.98, "bonded": "Mo to 3 Mo; Cl to 3 Mo; Cl to 2 Mo (×2); O to 2 Mo"}, "top": {"eV_against_the_top_on_the_structures_mesh": 0.0, "parting_O6–H7_Å": 1.3, "bonded": "Mo to 3 Mo; Cl to 3 Mo; Cl to 2 Mo (×2); O to 2 Mo; H to 1 Mo"}, "after": {"eV_against_the_top_on_the_structures_mesh": -3.12, "parting_O6–H7_Å": 2.78, "bonded": "Mo to 4 Mo; Cl to 3 Mo (×3); O to 3 Mo; H to 3 Mo"}}, "at_the_top": {"bonds_to_the_slab_Å": {"Mo1–Mo(s)": [2.5, 2.61, 2.9], "Cl2–Mo(s)": [2.51, 2.61, 2.67], "Cl3–Mo(s)": [2.51, 2.79], "Cl4–Mo(s)": [2.51, 2.63], "O6–Mo(s)": [2.15, 2.18], "H7–Mo(s)": [2.07]}, "own_bonds_Å": {"Mo1–Cl2": 2.72, "Mo1–Cl3": 2.47, "Mo1–Cl4": 2.61, "Mo1–Cl5": 2.36, "Mo1–O6": 2.11}, "bader_charge_e": -2.03, "bader_charges_e": {"Mo1": 1.16, "Cl2": -0.58, "Cl3": -0.54, "Cl4": -0.58, "Cl5": -0.54, "O6": -1.03, "H7": 0.09}, "work_function_eV": {"clean": 4.84, "with_it": 5.53}, "d_band_centre_of_the_bonded_atoms_when_clean_eV": -0.21, "largest_move_of_a_slab_atom_Å": 0.11, "wavenumbers_cm-1": "1472i 43 54 65 85 118 123 126 147 158 171 211 239 241 252 284 342 359 439 811 1022", "structure_Å": "Mo1 0.00 0.00 2.08; Cl2 -2.35 1.35 2.00; Cl3 2.20 -1.09 2.32; Cl4 -1.56 -2.09 2.23; Cl5 -0.16 0.30 4.42; O6 1.17 1.71 1.71; H7 2.45 1.67 1.44; Mo(s) 1.59 0.41 0.05; Mo(s) -0.24 -2.10 0.10; Mo(s) -1.23 0.45 -0.05; Mo(s) -3.98 0.54 0.05; Mo(s) -2.16 3.07 0.04; Mo(s) 2.53 -2.14 0.06; Mo(s) -3.02 -2.07 0.05; Mo(s) 0.57 3.04 0.08"}}, "notes": ["Past the top further bonds part, to give MoOCl2* + 2 Cl* + H*, so the path doesn't end at the equation's products, and any backward rate follows only from detailed balance."], "run_times": ["a search for a fragment's poses with the learned potential PET-MAD (71 atoms): 272 s on 16 vCPUs (AMD EPYC).", "a search for a step's saddles with the learned potential PET-MAD (71 atoms): 660 s on 16 vCPUs (AMD EPYC).", "rev-vdW-DF2 search for a saddle and its ends in our DFT code, with the learned potential PET-MAD choosing the steps, 2 runs (71 atoms): 234 to 713 s each on 16 vCPUs (AMD EPYC).", "rev-vdW-DF2 relaxation of a slab in our DFT code (64 atoms): 29 s on 16 vCPUs (AMD EPYC).", "rev-vdW-DF2 single point on a slab in our DFT code, with a search for lower electronic states, 3 runs (64 to 71 atoms): 20 to 287 s each on 16 vCPUs (AMD EPYC).", "r²SCAN+rVV10 single point on a slab in our DFT code, with a search for lower electronic states, 2 runs (64 to 71 atoms): 136 to 166 s each on 16 vCPUs (AMD EPYC).", "optB88-vdW single point on a slab in our DFT code, with a search for lower electronic states, 2 runs (64 to 71 atoms): 41 s each on 16 vCPUs (AMD EPYC).", "RPBE single point on a slab in our DFT code, with a search for lower electronic states, 2 runs (64 to 71 atoms): 45 to 50 s each on 16 vCPUs (AMD EPYC).", "searches for saddles and their ends with a learned potential, and not DFT (71 atoms): 17 s on one shared H100.", "rev-vdW-DF2 force constants of an adsorbate by finite differences in our DFT code, 2 runs (71 atoms): 254 to 280 s each on 16 vCPUs (AMD EPYC)."]}